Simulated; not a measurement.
{"formula": "Na3FeSn3S8", "space_group": "R-3m", "property": "orbital make-up of the electronic states", "method": {"name": "r²SCAN, with Löwdin's projections of the states", "program": "our DFT code", "known_error": "In our tests on 61 crystals, our DFT code and VASP agreed within 0.05 eV on a centre and 1 point on a share nine times in ten, but another choice of orbitals often changes a share by 10 to 60% of itself, and typically moves a centre by 0.1 eV, or by 0.3 for an early metal's d and 0.7 for a metal's p."}, "notes": ["Our DFT code projects the states on free atoms' orbitals, made orthogonal by Löwdin's method, and our own script averages over energy, so counts and shares are approximate.", "A shell's centre is the mean energy of the middle 80% of its filled states, over all its element's atoms, and its marks are the means around their 10% and 90% points. Its count includes its share of the bonds, so a formally empty shell has one too.", "Energies are from the Fermi level, and states are counted down to −12 eV, or −17 for Sn 5s, Sn 5p and S 3p. A shell may have gaps between its marks, so its centre is a mean and needn't be a level. Weight in a distant band can pull a mark far out, and the centre too.", "Densities of states are of both spins, and are converged to about 5%, except beside narrow peaks and in dips. Those at the Fermi level are averaged over about 0.1 eV, so beside a steep edge they take in its tail.", "The rest of the states lies in shells that aren't named, such as most elements' outer s, or in no orbital, as between the atoms. Most metals' empty p shells aren't projected on, so their neighbours' counts and shares take in part of that weight.", "These states are calculated without spin–orbit coupling, which would split Sn 5p.", "The remaining notes are on the crystal's structure and ground state.", "Without a U, r²SCAN can turn an insulating sulfide or selenide with moments into a metal, as r²SCAN did GaV₄S₈ in our tests, though most such metals had no gap in HSE06 either.", "r²SCAN can give a metal moments that are too large, or that the real one lacks, and can choose the wrong order."], "caution": "The crystal's structure or ground state is in some doubt; see the notes after the results.", "structure": {"cell": {"a": 7.499, "c": 20.27}, "sites": [["Na", "9d", 0.5, 0, 0.5], ["Fe", "3a", 0, 0, 0], ["Sn", "9e", 0.5, 0, 0], ["S", "6c", 0, 0, 0.257], ["S", "18h", 0.1604, 0.8396, 0.0682]], "relaxed_in": "r²SCAN", "starting_structure": "a calculated one from the Alexandria database"}, "values": {"filled_shells": {"Fe 3d": {"electrons_per_atom": 6.3, "centre_eV": -3.82, "lower_mark_eV": -5.3, "upper_mark_eV": -0.7}, "Sn 5s": {"electrons_per_atom": 1.3, "centre_eV": -8.23, "lower_mark_eV": -14.5, "upper_mark_eV": -1.9}, "Sn 5p": {"electrons_per_atom": 1.9, "centre_eV": null, "lower_mark_eV": null, "upper_mark_eV": -3.6}, "S 3p": {"electrons_per_atom": 4.8, "centre_eV": -3.65, "lower_mark_eV": -6.3, "upper_mark_eV": -1.9}}, "states_at_the_fermi_level_per_eV_per_atom": 0.2, "mean_states_per_eV_per_atom_in_ranges_from_the_fermi_level": {"−1.5 to 0 eV": 0.18, "−0.3 to 0 eV": 0.13, "0 to 0.3 eV": 0.23, "0 to 1.5 eV": 0.31}, "shares_at_the_fermi_level_percent": {"Fe 3d": 33, "S 3p": 33, "Sn 5s": 24, "Sn 5p": 1, "the rest": 9}, "states_at_the_fermi_level_per_eV_per_atom_of_its_element": {"Fe 3d": 0.98, "Sn 5s": 0.24, "Sn 5p": 0.015, "S 3p": 0.12}}, "ground_state": {"method": "r²SCAN", "program": "our DFT code", "energy_above_hull_meV_per_atom": 43, "magnetic_order": "antiferromagnetic"}, "notes_on_the_results": {"notes": ["Part of Sn 5p lies far down, among the s bands, which pull its lower mark down to −14.1 eV, and can pull its centre too, which comes out at −7.14 eV, so neither is given as a value.", "Within 1.5 eV of the Fermi level the density of states, per eV and atom and averaged over about 0.1 eV, is highest (0.60) at +0.80 eV. It stays above half of that from +0.28 to +0.97 eV. Unaveraged, it is under 0.002, as in a gap or a very light band, from about −1.93 to −1.28 eV.", "The remaining notes are on the crystal's structure and ground state.", "A non-collinear magnetic order, of which none was calculated, is likely to be lower."]}, "run_times": {"this_property": ["Our DFT code, r²SCAN single point with density of states (30 atoms, 108 k-points, 600-point k-mesh for the density of states, spin-polarised): 3.2 min on 16 vCPUs (AMD EPYC)."]}}